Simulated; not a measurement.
{"formula": "YCuTe2", "space_group": "P2/m", "property": "Bader charges", "method": {"name": "r²SCAN+rVV10, with Bader's analysis of the density", "program": "our DFT code", "known_error": "In our tests on over 100 crystals, our DFT code's and VASP's mean charges of an element differed by 0.01 e in the median, and by about 0.3 e at most, in perchlorates, where our DFT code's match a calculation with all the electrons."}, "notes": ["A Bader charge is not an oxidation state: in a salt it's usually smaller, and in an alloy it also counts how the atoms share the space.", "Our own script averages the atoms' charges, and gives any maximum of the density on a bond between two like atoms of a non-metal or metalloid to those atoms.", "The values leave out spin–orbit coupling.", "The remaining notes are on the crystal's structure and ground state.", "r²SCAN+rVV10 puts Cu's and Ag's filled d levels too high, so such a compound's gap is typically 0.6 to 1.1 eV too narrow, and can close.", "With spin–orbit coupling a gap in r²SCAN+rVV10 is usually too narrow, so it needn't be nearer the real one than the gap without."], "values": {"mean_charges_e": {"Y": 1.82, "Cu": 0.2, "Te": -1.01}, "mean_basin_volumes_Å3": {"Y": 16.2, "Cu": 15.8, "Te": 39.0}}, "structure": {"cell": {"a": 6.863, "b": 4.305, "c": 7.446, "beta": 90.74}, "sites": [["Y", "1a", 0, 0, 0], ["Y", "1f", 0, 0.5, 0.5], ["Cu", "2m", 0.3517, 0, 0.34], ["Te", "2m", 0.2622, 0, 0.6752], ["Te", "2n", 0.2665, 0.5, 0.1637]], "relaxed_in": "r²SCAN+rVV10", "starting_structure": "a calculated one from the Materials Project"}, "ground_state": {"method": "r²SCAN+rVV10", "program": "our DFT code", "energy_above_hull_meV_per_atom": 22, "magnetic_order": "none"}, "run_times": {"this_property": ["Our DFT code, r²SCAN+rVV10 single point with Bader charges (8 atoms, 180 k-points): 28 s on 4 vCPUs (AMD EPYC)."]}}